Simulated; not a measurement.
{"formula": "Hf2Pt3Ag", "space_group": "P4mm", "property": "orbital make-up of the electronic states", "method": {"name": "r²SCAN, with Löwdin's projections of the states", "program": "our DFT code", "known_error": "In our tests on 61 crystals, our DFT code and VASP agreed within 0.05 eV on a centre and 1 point on a share nine times in ten, but another choice of orbitals often changes a share by 10 to 60% of itself, and typically moves a centre by 0.1 eV, or by 0.3 for an early metal's d and 0.7 for a metal's p."}, "notes": ["Our DFT code projects the states on free atoms' orbitals, made orthogonal by Löwdin's method, and our own script averages over energy, so counts and shares are approximate.", "A shell's centre is the mean energy of the middle 80% of its filled states, over all its element's atoms, and its marks are the means around their 10% and 90% points. Its count includes its share of the bonds, so a formally empty shell has one too.", "Energies are from the Fermi level, and states are counted down to −12 eV, or −17 for Hf 5d. A shell may have gaps between its marks, so its centre is a mean and needn't be a level. Weight in a distant band can pull a mark far out, and the centre too.", "Densities of states are of both spins, and are converged to about 5%, except beside narrow peaks and in dips. Those at the Fermi level are averaged over about 0.1 eV, so beside a steep edge they take in its tail.", "The rest of the states lies in shells that aren't named, such as most elements' outer s, or in no orbital, as between the atoms. Most metals' empty p shells aren't projected on, so their neighbours' counts and shares take in part of that weight.", "These states are calculated without spin–orbit coupling, which would split Hf 5d and Pt 5d."], "values": {"filled_shells": {"Hf 5d": {"electrons_per_atom": 2.9, "centre_eV": -3.01, "lower_mark_eV": -5.8, "upper_mark_eV": -0.5}, "Pt 5d": {"electrons_per_atom": 9.0, "centre_eV": -3.29, "lower_mark_eV": -5.3, "upper_mark_eV": -1.5}, "Ag 4d": {"electrons_per_atom": 9.7, "centre_eV": -5.22, "lower_mark_eV": -6.1, "upper_mark_eV": -3.1}}, "states_at_the_fermi_level_per_eV_per_atom": 0.28, "mean_states_per_eV_per_atom_in_ranges_from_the_fermi_level": {"−1.5 to 0 eV": 0.61, "−0.3 to 0 eV": 0.36, "0 to 0.3 eV": 0.28, "0 to 1.5 eV": 0.29}, "shares_at_the_fermi_level_percent": {"Hf 5d": 45, "Pt 5d": 19, "Ag 4d": 1, "the rest": 35}, "states_at_the_fermi_level_per_eV_per_atom_of_its_element": {"Hf 5d": 0.38, "Pt 5d": 0.11, "Ag 4d": 0.014}}, "structure": {"cell": {"a": 3.475, "c": 8.661}, "sites": [["Hf", "1a", 0, 0, 0], ["Hf", "1b", 0.5, 0.5, 0.4792], ["Pt", "1a", 0, 0, 0.3251], ["Pt", "1a", 0, 0, 0.6489], ["Pt", "1b", 0.5, 0.5, 0.1387], ["Ag", "1b", 0.5, 0.5, 0.8142]], "relaxed_in": "r²SCAN", "starting_structure": "a calculated one from the Open Quantum Materials Database"}, "ground_state": {"method": "r²SCAN", "program": "our DFT code", "energy_above_hull_meV_per_atom": 44, "magnetic_order": "none"}, "notes_on_the_results": {"notes": ["Within 1.5 eV of the Fermi level the density of states, per eV and atom and averaged over about 0.1 eV, is highest (1.17) at the lower end of that range. Within 1.5 eV of the Fermi level it is lowest (0.26) at +1.25 eV."]}, "run_times": {"this_property": ["Our DFT code, r²SCAN single point with density of states (6 atoms, 400 k-points, 2,888-point k-mesh for the density of states): 72 s on 4 vCPUs (AMD EPYC)."]}}